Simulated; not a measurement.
{"formula": "Rb3Pr3P4S16", "space_group": "P-1", "property": "Bader charges", "method": {"name": "r²SCAN+rVV10, with Bader's analysis of the density", "program": "our DFT code", "known_error": "In our tests on ten compounds of lanthanides with 4f in the core, our DFT code's charge on the lanthanide was 0.03 to 0.08 e higher than VASP's, and no other element's differed by more."}, "notes": ["Sites are numbered by element in the order of the structure's list, and are given only where an element's atoms differ by 0.05 e or more.", "A Bader charge is not an oxidation state: in a salt it's usually smaller, and in an alloy it also counts how the atoms share the space.", "Our own script averages the atoms' charges, and gives any maximum of the density on a bond between two like atoms of a non-metal or metalloid to those atoms.", "The remaining notes are on the crystal's structure and ground state.", "Pr is calculated as trivalent, with its 4f electrons held in the core, so their moment and levels are left out. Its PAW file is pslibrary's, regenerated with an added f projector that was set by agreement with VASP.", "The gap in r²SCAN+rVV10 is usually too narrow, but the 4f levels that are left out, above all Pr's and Tb's, can really lie inside a wide gap, and make the real one narrower still."], "structure": {"cell": {"a": 9.267, "b": 10.505, "c": 14.499, "alpha": 83.52, "beta": 87.93, "gamma": 80.34}, "sites": [["Rb", "2i", 0.1105, 0.1901, 0.2537], ["Rb", "2i", 0.231, 0.4207, 0.6492], ["Rb", "2i", 0.2934, 0.9181, 0.923], ["Pr", "2i", 0.2462, 0.4685, 0.9978], ["Pr", "2i", 0.2571, 0.7193, 0.2644], ["Pr", "2i", 0.2681, 0.9836, 0.5254], ["P", "2i", 0.0329, 0.2791, 0.9021], ["P", "2i", 0.0528, 0.7465, 0.489], ["P", "2i", 0.4944, 0.4281, 0.1848], ["P", "2i", 0.4928, 0.0647, 0.6853], ["S", "2i", 0.0011, 0.6839, 0.9612], ["S", "2i", 0.0589, 0.9133, 0.3959], ["S", "2i", 0.0581, 0.876, 0.1244], ["S", "2i", 0.0752, 0.5581, 0.1751], ["S", "2i", 0.1279, 0.5891, 0.4228], ["S", "2i", 0.1569, 0.2522, 0.4667], ["S", "2i", 0.1799, 0.747, 0.6011], ["S", "2i", 0.252, 0.2593, 0.883], ["S", "2i", 0.2732, 0.0803, 0.7038], ["S", "2i", 0.2862, 0.6311, 0.8281], ["S", "2i", 0.3957, 0.9414, 0.1949], ["S", "2i", 0.3943, 0.2885, 0.1389], ["S", "2i", 0.43, 0.4662, 0.314], ["S", "2i", 0.4436, 0.6016, 0.0959], ["S", "2i", 0.4476, 0.1016, 0.3789], ["S", "2i", 0.4511, 0.7852, 0.4058]], "relaxed_in": "r²SCAN+rVV10", "starting_structure": "a measured one from the Crystallography Open Database"}, "values": {"mean_charges_e": {"Rb": 0.86, "Pr": 1.98, "P": 1.62, "S": -0.94}, "charges_of_unlike_sites_e": {"P1": 1.61, "P2": 1.64, "P3": 1.64, "P4": 1.58, "S1": -0.98, "S2": -0.99, "S3": -0.95, "S4": -0.94, "S5": -0.92, "S6": -0.93, "S7": -0.92, "S8": -0.9, "S9": -0.91, "S10": -0.95, "S11": -0.95, "S12": -0.94, "S13": -0.9, "S14": -0.97, "S15": -0.92, "S16": -0.92}, "mean_basin_volumes_Å3": {"Rb": 29.1, "Pr": 19.5, "P": 10.0, "S": 30.9}}, "ground_state": {"method": "r²SCAN+rVV10", "program": "our DFT code", "energy_above_hull_meV_per_atom": 0, "magnetic_order_without_4f_moments": "none"}, "run_times": {"this_property": ["Our DFT code, r²SCAN+rVV10 single point with Bader charges (52 atoms, 32 k-points): 2.1 min on 16 vCPUs (Intel Xeon)."]}}